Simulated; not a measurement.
{"material": "amorphous C₅₈H₄₂ at 2.461 g/cm³", "nominal_atomic_percent": {"C": 58.0, "H": 42.0}, "how_its_cells_were_made": "Learned potentials (NEPs) cooled 6 melts of about 143 atoms (starting temperature 4000 K) at 8.8 K/ps, at the stated density. Of several coolings of each, the amorphous one of lowest energy was annealed by the learned potential PET-MAD. The amorphous ones were 5 from NEP89. VASP, in r²SCAN+rVV10 without spin, then relaxed each glass's atoms at 0 K. Springs hindered gas molecules from forming while it was hot. The density is an input. So fast a quench leaves far more dangling bonds than a real film has, and the composition may really crystallise or unmix.", "remarks": ["Some of these results are doubtful; see the notes after them."], "cell": "Number 4 of 5. One cell's values scatter about the glass's.", "atoms_in_the_cell": {"C": 82, "H": 60}, "structure": {"method": "A learned potential's quench, last relaxed in r²SCAN+rVV10 by our DFT code.", "cubic_cell_side_angstrom": 8.902, "positions_angstrom": {"C": [[6.78, 1.57, 2.29], [0.2, 1.33, 6.02], [6.79, 6.81, 4.84], [8.03, 3.55, 0.28], [8.79, 6.8, 2.51], [6.6, 1.22, 8.86], [2.23, 6.53, 3.38], [6.25, 1.53, 5.43], [6.15, 6.42, 1.17], [5.76, 4.15, 4.83], [2.15, 6.76, 5.7], [1.28, 4.54, 8.52], [4.74, 3.54, 3.95], [2.65, 2.73, 0.66], [5.3, 1.03, 1.96], [5.74, 4.15, 1.07], [3.84, 8.0, 2.2], [7.65, 8.79, 3.68], [1.53, 7.41, 6.85], [1.35, 6.77, 2.21], [8.44, 3.62, 6.71], [7.97, 0.75, 6.89], [4.03, 1.62, 2.54], [1.61, 1.52, 6.6], [5.78, 8.61, 6.81], [7.72, 4.28, 3.28], [7.48, 1.29, 3.5], [5.9, 2.05, 6.78], [8.64, 2.64, 5.48], [2.63, 3.87, 8.56], [4.87, 0.92, 7.11], [5.33, 1.74, 0.47], [4.09, 4.83, 6.28], [1.52, 7.2, 4.48], [5.42, 5.08, 5.73], [7.11, 5.84, 0.38], [6.26, 7.75, 1.52], [0.11, 4.55, 3.98], [1.95, 0.98, 7.93], [1.24, 2.72, 1.19], [8.12, 6.5, 8.71], [3.08, 0.4, 2.61], [1.74, 2.78, 3.69], [6.85, 4.44, 0.15], [3.68, 5.67, 7.44], [2.61, 1.19, 5.54], [0.49, 3.98, 0.76], [7.56, 8.43, 1.18], [1.16, 2.03, 2.52], [0.72, 3.37, 4.6], [5.18, 5.41, 1.61], [4.19, 2.14, 3.96], [7.47, 0.98, 1.1], [6.83, 0.19, 5.92], [3.71, 4.87, 8.67], [2.84, 2.3, 4.59], [4.29, 1.38, 8.39], [3.99, 0.68, 5.89], [5.03, 3.05, 1.02], [7.29, 2.26, 4.64], [0.73, 4.5, 7.09], [1.87, 7.14, 1.07], [8.12, 7.9, 8.82], [0.1, 7.63, 6.61], [3.85, 7.77, 8.63], [8.18, 2.81, 7.91], [5.21, 8.51, 2.0], [6.93, 3.63, 4.27], [7.21, 8.21, 4.83], [3.65, 7.09, 3.37], [1.64, 0.65, 2.26], [4.38, 6.9, 7.65], [5.45, 7.3, 6.88], [7.15, 1.79, 7.63], [3.34, 7.13, 0.97], [8.05, 8.04, 2.49], [3.77, 5.65, 1.08], [2.99, 1.6, 8.64], [4.94, 1.12, 4.75], [6.22, 6.27, 6.12], [8.42, 8.49, 7.63], [3.72, 2.85, 1.68]], "H": [[1.01, 8.88, 2.84], [2.97, 3.14, 5.26], [7.58, 6.13, 4.59], [3.85, 7.65, 4.27], [0.09, 1.9, 2.79], [0.46, 4.73, 1.54], [5.23, 3.64, 3.0], [3.04, 8.44, 8.23], [0.51, 5.49, 6.74], [2.8, 3.42, 7.6], [2.16, 3.69, 3.26], [3.21, 6.91, 5.67], [5.49, 3.03, 6.86], [1.7, 2.59, 6.74], [8.61, 6.35, 3.44], [6.06, 6.67, 4.04], [8.86, 5.26, 4.79], [1.45, 5.57, 8.77], [0.81, 4.94, 3.28], [5.18, 0.27, 4.11], [1.65, 6.9, 7.78], [4.61, 4.33, 8.52], [0.31, 0.69, 5.14], [7.24, 5.16, 2.88], [7.03, 5.97, 6.79], [2.66, 5.91, 7.31], [1.43, 0.38, 1.24], [0.5, 6.91, 4.54], [2.18, 0.35, 5.04], [2.34, 5.48, 3.64], [4.35, 6.28, 3.42], [5.2, 5.36, 2.69], [4.63, 8.45, 0.02], [8.45, 6.71, 6.47], [6.3, 0.22, 8.54], [6.45, 4.34, 8.02], [4.06, 3.79, 6.59], [8.48, 1.32, 0.99], [1.98, 5.7, 5.66], [3.04, 0.24, 3.67], [1.61, 4.25, 6.54], [1.39, 3.84, 5.28], [1.48, 8.26, 4.3], [8.9, 8.11, 5.67], [7.59, 4.26, 6.49], [0.81, 1.99, 0.53], [3.49, 3.69, 2.29], [3.91, 4.25, 3.92], [8.34, 6.18, 1.76], [1.99, 8.36, 7.02], [3.06, 5.2, 1.76], [3.86, 8.51, 5.88], [8.74, 6.0, 8.03], [1.09, 0.67, 8.5], [1.28, 7.61, 0.31], [7.97, 3.62, 2.47], [6.66, 2.62, 2.17], [3.36, 4.89, 5.48], [0.18, 2.22, 8.04], [7.72, 2.84, 1.0]]}}, "density": {"method": "It's an input.", "g_per_cm3": 2.46}, "pressure": {"method": "The static pressure at that density, in r²SCAN+rVV10 by our DFT code.", "known_error": "It was within 1.5 GPa of VASP's in 19 films. It depends on the quench, and isn't a prediction of a deposited film's stress.", "caution": "Some of these results are doubtful; see the notes after them.", "gpa": 33.5, "notes_on_the_results": {"caution": ["At this density the quenched network is strongly compressed, so the values below aren't those of a film that is free of stress."]}}, "thermal_conductivity": {"method": "Calculated by the harmonic theory of Allen and Feldman, in r²SCAN+rVV10 without spin, by our plane-wave PAW DFT code. That relaxed the cell's atoms again at its volume, to 0.003 eV/Å, and found its force constants by perturbation theory, at 500 eV and the k-point (¼, ¼, ¼). They were interpolated to 4×4×4 wavevectors. The long-ranged forces of the Born charges are left out in this cell, where the filled and empty levels at that k-point, which may be a defect's, lie within 0.5 eV, and the levels there are smeared by 0.05 eV. A mode's diffusivity sums its couplings to the others by the heat flux, and we gave that sum's delta function a Gaussian's standard deviation of 2.8 meV, which is four spacings of the lower half of the modes. The modes have Bose–Einstein statistics, and the structure is frozen at every temperature. Anharmonicity, the long free paths of sound waves, any electrons' heat and a film's interfaces are left out.", "known_error": "It failed its check, and can read far too low. For 17 films of silicon nitride, silicon and carbon at room temperature, it gave a median 0.7 of the measured value, and 0.4 to 1.0 for eight in ten. It told them apart no better than one constant does. Hydrogenated silicon came out at a third of the measured value, and a bulk diamond-like carbon at under a tenth. Three carbon films read 0.8 to 1.5 at room temperature, and 0.4 to 0.9 at 100 K.", "cautions": ["Some of these results are doubtful; see the notes after them."], "at_300_k_w_per_m_k": 1.47, "along_x_y_and_z_at_300_k_w_per_m_k": [1.46, 1.43, 1.53], "by_temperature_w_per_m_k": {"100 K": 0.398, "150 K": 0.71, "200 K": 1.0, "250 K": 1.25, "300 K": 1.47, "400 K": 1.82, "500 K": 2.06, "600 K": 2.23}, "notes_on_the_results": {"cautions": ["In this cell, halving or doubling the Gaussian changes the value at 100 K by 25%."]}}, "notes_on_the_results": {"remarks": ["1 of the 6 melts ended with crystallites or stacked layers, and is left out."]}, "run_times": ["r²SCAN+rVV10 relaxation, perturbation theory and Allen–Feldman sums in our DFT code (142 atoms): 425 s on 16 vCPUs (AMD EPYC)."]}